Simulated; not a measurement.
{"formula": "Na5Np3O12", "space_group": "P-62m", "property": "band gap", "method": {"name": "HSE06, without phonons or spin–orbit coupling", "program": "dft", "known_error": "In our tests HSE06 left no gap in two magnets that are measured to have one of about 1 eV or more."}, "notes": ["The calculation keeps the crystal's symmetry, so it could miss a gap that needs orbitals or charges to order, or atoms to pair.", "The remaining notes are on the crystal's structure and ground state.", "A partly filled 5f shell has several states in r²SCAN, and a calculation can end in one that is up to 0.1 eV per atom above the lowest, with another gap and another ranking of the magnetic orders.", "The ground state's moments on neptunium are the spins alone, without the orbital moments that spin–orbit coupling brings. The real moments on neptunium, and their order, may be quite different, or they may vanish.", "r²SCAN can give a metal moments that are too large, or that the real one lacks, and can choose the wrong order."], "caution": "Some of these results are doubtful; see the notes after them.", "values": {"band_gap_eV": 0.0, "sizes_of_the_largest_moments_within_atomic_spheres_μB": {"Np": 0.89}}, "structure": {"cell": {"a": 9.569, "c": 3.462}, "sites": [["Na", "2c", "1/3", "2/3", 0], ["Na", "3f", 0.291, 0, 0], ["Np", "3g", 0.6655, 0, 0.5], ["O", "3f", 0.5327, 0, 0], ["O", "3f", 0.799, 0, 0], ["O", "6k", 0.216, 0.4421, 0.5]], "relaxed_in": "r²SCAN", "starting_structure": "a calculated one from the Alexandria database"}, "ground_state": {"method": "r²SCAN", "program": "dft", "energy_above_hull_meV_per_atom": 33, "band_gap_eV": 0.0, "band_gap_with_spin_orbit_eV": 0.0, "magnetic_order": "antiferromagnetic", "kind_of_order_is_decided_in_this_method": false}, "notes_on_the_results": {"notes": ["HSE06's run for the gap ends with other moments than the ground state's: the net moment per formula unit goes from 0.00 to 1.00 μB.", "The remaining notes are on the crystal's structure and ground state.", "The magnetic order is undecided, since the lowest states are too close to rank with confidence.", "r²SCAN puts the filled 5f levels of neptunium too high and the empty ones too low, which can close a gap. Such salts are usually insulators, so the real crystal may well have a gap."]}, "run_times": {"this_property": ["HSE06 single point with band energies, 2 runs (40 atoms, 36 k-points, bands at 2 k-points, spin-polarised): 22 to 26 min each on 32 vCPUs (AMD EPYC).", "PBEsol+U single point, 3 runs (40 atoms, 12 k-points, spin-polarised): 32 to 52 s each on 4 vCPUs, summing to 2.1 min.", "PBEsol+U search for the lowest filling of the orbitals (40 atoms, 12 k-points, spin-polarised, light settings): 64 s on 4 vCPUs (Intel Xeon Platinum 8488C).", "Together these used 26 vCPU-hours."]}}